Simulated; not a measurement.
{"formula": "GdFe3(BO3)4", "space_group": "R32", "property": "the elastic constants, and the bulk, shear and Young's moduli", "method": {"name": "small strains, starting from the crystal as relaxed in LAK", "program": "VASP 6.6.1", "run_in": "LAK", "as_run": ["VASP strained the relaxed crystal, in LAK."], "by_quantity": ["bulk modulus: LAK, Hill's mean"], "in_general": "The cell is strained slightly along each independent direction, its atoms are relaxed, and the elastic constants are read from the stresses, in the ground state's own method and magnetic order. The moduli are Hill's means for a dense polycrystal at 0 K. They say how a perfect crystal gives at first, and nothing of when it yields or breaks. Our DFT code, VASP or ABINIT gives the forces and stresses, and our own scripts fit the constants to them. Outside our DFT code they also relax the atoms, and they correct VASP's stress for its cutoff."}, "notes": ["VASP strained the relaxed crystal, in LAK."], "caution": "Some of these results are doubtful; see the notes after them.", "structure": {"cell": {"a": 9.61, "c": 7.674}, "sites": [["Gd", "3a", 0, 0, 0], ["Fe", "9d", 0.5489, 0, 0], ["B", "3b", 0, 0, 0.5], ["B", "9e", 0.4488, 0, 0.5], ["O", "9e", 0.592, 0, 0.5], ["O", "9e", 0.8564, 0, 0.5], ["O", "18f", 0.0237, 0.2116, 0.1831]], "relaxed_in": "LAK", "starting_structure": "a measured one from the Crystallography Open Database"}, "values": {"bulk_modulus_in_GPa": 171, "shear_modulus_in_GPa": 58, "Young's_modulus_in_GPa": 157}, "notes_on_the_results": {"notes": ["Elastic constants in GPa (atoms relaxed under strains of about 1%, x along a and y in the plane of a and b): C₁₁ = 317, C₁₂ = 171, C₁₃ = 103, C₃₃ = 209, C₄₄ = 47.9, C₁₄ = 24.8.", "A polycrystal, by Hill's mean: bulk modulus 171 GPa, shear modulus 58.2 GPa, Young's modulus 157 GPa, Poisson's ratio 0.35.", "The constants are rough, as a strained cell's atoms didn't fully settle."], "on_the_method": {"caveats": ["The constants are rough, as a strained cell's atoms didn't fully settle."]}}, "run_times": {"this_calculation": ["The learned potential PET-OMat, finite-difference Hessian to precondition DFT's relaxation, 5 runs (40 atoms): 18 to 26 s each on 4 vCPUs (AMD EPYC), summing to 2.0 min.", "VASP, LAK relaxation in a fixed cell for the elastic constants, unconverged, 2 runs (40 atoms, 50 k-points, spin-polarised, 26 steps): 4.8 to 5.1 h each on 32 vCPUs (Intel Xeon).", "VASP, LAK single point for the elastic constants, 2 runs (40 atoms, 50 k-points, spin-polarised): 58 to 78 min each on 16 vCPUs.", "VASP, LAK relaxation in a fixed cell for the elastic constants, 2 runs (40 atoms, 50 k-points, spin-polarised): 2.0 h (11 steps) and 2.7 h (8 steps) on 32 vCPUs.", "VASP, LAK relaxation in a fixed cell for the elastic constants (40 atoms, 50 k-points, spin-polarised, 2 steps): 38 min on 16 vCPUs (Intel Xeon).", "Together these used 513 vCPU-hours."]}}